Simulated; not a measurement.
{"formula": "Ba3WN4", "space_group": "Pbca", "property": "pair of antisites", "of": {"defect": "Ba and W on each other's sites", "charge": 0}, "method": {"name": "r²SCAN supercell, relaxed in a fixed cell", "program": "dft", "known_error": "It wasn't checked against measurement; in our tests larger cells changed it by up to 0.52 eV, and may change it by more where the two atoms aren't neighbours or leave their sites."}, "notes": ["Only the neutral defect was calculated, though in a crystal with a gap a charged one may cost less.", "An element's sites are numbered in the order in which the structure lists them.", "The values leave out spin–orbit coupling.", "The remaining notes are on the crystal's structure and ground state.", "The gap in r²SCAN is typically 20 to 30% too narrow, by our tests."], "values": {"energy_to_exchange_two_nearby_atoms_eV": null}, "structure": {"cell": {"a": 10.433, "b": 12.2, "c": 10.902}, "sites": [["Ba", "8c", 0.0319, 0.1051, 0.1249], ["Ba", "8c", 0.1251, 0.6432, 0.0294], ["Ba", "8c", 0.1994, 0.1196, 0.7216], ["W", "8c", 0.1982, 0.1142, 0.4038], ["N", "8c", 0.0731, 0.0161, 0.3472], ["N", "8c", 0.1207, 0.2192, 0.5034], ["N", "8c", 0.1894, 0.5368, 0.506], ["N", "8c", 0.2111, 0.6779, 0.2727]], "relaxed_in": "r²SCAN", "starting_structure": "a calculated one from the Materials Project"}, "ground_state": {"method": "r²SCAN", "program": "dft", "energy_above_hull_meV_per_atom": 0, "magnetic_order": "none"}, "notes_on_the_results": {"notes": ["Its energy isn't settled. One Ba lies 7.9 Å away, about as far as the supercell reaches, yet its bond to one N, which is 5.5 Å from the defect, goes from 3.20 to 3.52 Å. So the distortion may be that of the defect and its copies together, and a lone one's may differ. In a supercell of 64 atoms that repeats every 10.4 Å, the calculation gave 5.86 eV for the exchange of Ba1–W (3.50 Å). A lone swap's energy in this crystal may be very different, so nothing here counts as a value. A learned potential (PET-OMat) gave DFT its first guess."]}, "run_times": {"this_property": ["The learned potential PET-OMat, relaxations of a supercell with an antisite pair (64 atoms, 7 defect positions): 91 s on 16 vCPUs (Intel Xeon).", "r²SCAN relaxation in a fixed cell, 5 runs (64 atoms, 4 k-points): from 37 s (8 steps) to 56 s (9 steps) on 16 vCPUs (Intel Xeon), summing to 3.8 min.", "r²SCAN single point, 10 runs (64 atoms): from 24 s (4 k-points, spin-polarised) to 95 s (3×3×3 k-mesh) on 16 vCPUs (Intel Xeon), summing to 6.5 min.", "Together these used 3.2 vCPU-hours.", "Its runs, timed or not, include those on the perfect crystal."]}}